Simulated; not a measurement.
{"formula": "RbTl2V3F12", "space_group": "R-3m", "property": "band gap", "method": {"name": "HSE06, without phonons or spin–orbit coupling, but for the values that name the coupling", "program": "dft", "known_error": "In our tests on 44 magnetic insulators of 3d metals, HSE06 missed the measured gap, mostly an edge of absorption, by 0.7 eV on average, and was usually too wide."}, "notes": ["The least direct gap is taken within one spin.", "HSE06's band edges were sought on its k-mesh, at points where the ground state's bands lie at or near their edges, and where its own levels pointed to a narrower gap. So a place that symmetry doesn't fix is usually taken from those bands, and is only rough.", "Excitations within a partly filled d shell can absorb light far below this gap.", "That is with the moments along c, and is only an estimate, since a magnet's band edges may be other states in the two methods.", "Coordinates of k are in the reciprocal axes of the conventional cell.", "The remaining notes are on the crystal's structure and ground state.", "r²SCAN+U can choose the wrong magnetic order, or give one to a crystal that really has none."], "caution": "The crystal's structure or ground state is in some doubt; see the notes after the results.", "values": {"band_gap_eV": 3.15, "gap_type": "indirect, but nearly direct", "valence_top_at": "near k = (0, 0, 0.75)", "conduction_bottom_at": "zone-boundary point k = (0, 0, 1.5)", "least_direct_gap_eV": 3.16, "least_direct_gap_at": "near k = (0, 0, 1)", "band_gap_with_spin_orbit_eV": 3.15, "sizes_of_the_largest_moments_within_atomic_spheres_μB": {"V": 1.52}}, "structure": {"cell": {"a": 7.507, "c": 17.93}, "sites": [["Rb", "3a", 0, 0, 0], ["Tl", "6c", 0, 0, 0.3733], ["V", "9d", 0.5, 0, 0.5], ["F", "18h", 0.1243, 0.8757, 0.1483], ["F", "18h", 0.1371, 0.8629, 0.7303]], "relaxed_in": "r²SCAN+U (U = 1 eV on V)", "starting_structure": "a calculated one from the Alexandria database"}, "ground_state": {"method": "r²SCAN+U", "program": "dft", "energy_above_hull_meV_per_atom": 8, "band_gap_eV": 1.34, "band_gap_with_spin_orbit_eV": 1.34, "magnetic_order": "ferromagnetic", "kind_of_order_is_decided_in_this_method": false}, "notes_on_the_results": {"notes": ["At their nearest, the two edges' k-points lie 0.26 Å⁻¹ apart.", "Both edges belong to the majority spin.", "Spin–orbit coupling doesn't change the gap in r²SCAN+U on this structure, and so is taken not to change HSE06's.", "The remaining notes are on the crystal's structure and ground state.", "The magnetic order is undecided, since the lowest states are too close to rank with confidence."]}, "run_times": {"this_property": ["HSE06 single point with band energies (18 atoms, 3×3×3 k-mesh, bands at 4 k-points, spin-polarised): 51 s on 16 vCPUs (Intel Xeon)."]}}